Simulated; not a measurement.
{"formula": "NaLuO2", "space_group": "R-3m", "property": "Bader charges", "method": {"name": "r²SCAN, with Bader's analysis of the density", "program": "our DFT code", "known_error": "In our tests on over 100 crystals, our DFT code's and VASP's mean charges of an element differed by 0.01 e in the median, and by about 0.3 e at most, in perchlorates, where our DFT code's match a calculation with all the electrons."}, "notes": ["A Bader charge is not an oxidation state: in a salt it's usually smaller, and in an alloy it also counts how the atoms share the space.", "Our own script averages the atoms' charges, and gives any maximum of the density on a bond between two like atoms of a non-metal or metalloid to those atoms.", "The remaining notes are on the crystal's structure and ground state.", "The gap in r²SCAN is typically 20 to 30% too narrow, by our tests."], "structure": {"cell": {"a": 3.317, "c": 16.441}, "sites": [["Na", "3a", 0, 0, 0], ["Lu", "3b", 0, 0, 0.5], ["O", "6c", 0, 0, 0.2371]], "relaxed_in": "r²SCAN", "starting_structure": "a calculated one from the Materials Project"}, "values": {"mean_charges_e": {"Na": 0.86, "Lu": 2.12, "O": -1.49}, "mean_basin_volumes_Å3": {"Na": 8.3, "Lu": 11.8, "O": 16.1}}, "ground_state": {"method": "r²SCAN", "program": "our DFT code", "energy_above_hull_meV_per_atom": 0, "magnetic_order": "none"}, "run_times": {"this_property": ["Our DFT code, r²SCAN single point with Bader charges (4 atoms, 864 k-points): 3 s on 4 vCPUs (AMD EPYC)."]}}